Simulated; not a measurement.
{"formula": "ScSnTaO6", "space_group": "P4_2nm", "property": "surface energy and band edges", "of": {"face": "(1 0 1)", "terminations": ["SnO, with O at 0.21 Å beneath it as cut", "ScO, with O at 0.18 Å beneath it as cut"]}, "method": {"name": "r²SCAN on a slab", "program": "dft"}, "notes": ["The cut breaks 7.9 Sc–O (2.09 to 2.11 Å) and 7.9 Sn–O (2.06 Å) bonds per nm², for the two new faces together.", "The slab's two sides differ, so its energy and stress are their means, and any pair of numbers is in the order of the terminations.", "The slab is bare and stoichiometric. A learned potential (PET-OMat) chose its cut.", "The values leave out spin–orbit coupling.", "The remaining notes are on the crystal's structure and ground state.", "In a wide-gap oxide of Ti, V, Nb, Ta, Mo or W, the gap in r²SCAN is typically 0 to 15% below the measured edge of absorption, by our tests."], "caution": "Some of these results are doubtful; see the notes after them.", "structure": {"cell": {"a": 4.769, "c": 9.457}, "sites": [["Sc", "2a", 0, 0, 0], ["Sn", "2a", 0, 0, 0.3318], ["Ta", "2a", 0, 0, 0.6678], ["O", "4c", 0.1896, 0.1896, 0.5038], ["O", "4c", 0.1945, 0.1945, 0.8228], ["O", "4c", 0.2036, 0.2036, 0.1693]], "relaxed_in": "r²SCAN", "starting_structure": "a calculated one from the Alexandria database", "slab": {"atoms": 90, "thickness_A": 21.3, "surface_cell": {"a": 4.77, "b": 10.59, "gamma": 90.0}}}, "values": {"mean_surface_energy_J_per_m2": null, "ionisation_energy_eV": null, "electron_affinity_eV": null}, "ground_state": {"method": "r²SCAN", "program": "dft", "energy_above_hull_meV_per_atom": 36, "magnetic_order": "none"}, "notes_on_the_results": {"notes": ["As cut, the slab has an electric field inside, from a polar cut or from charge that passes between its sides, and it wasn't relaxed. Another termination of this face needn't have one. Such a field tilts a slab's levels, and makes its energy depend on its thickness. So its figures are unreliable, and none is given as a value."], "on_the_method": {"known_error": "None applies, since it gives no value."}}, "run_times": {"this_property": ["The learned potential PET-OMat, first guess at the structure, which DFT may not use (18 atoms): 10 s on 4 vCPUs (Intel Xeon).", "The learned potential PET-OMat, screening and relaxations of candidate slabs, 4 runs (at most 128 atoms): from 2.4 min (1 face) to 5.9 min (13 faces) on 16 vCPUs (AMD EPYC), summing to 14 min.", "r²SCAN relaxation in a fixed cell, 6 runs (cell with vacuum): from 22 s (54 atoms, 8 k-points, 6 steps) to 94 s (108 atoms, 8 k-points, 7 steps) on 16 vCPUs (AMD EPYC), summing to 5.2 min.", "r²SCAN single point, 13 runs: from 15 s (72 atoms, 3 k-points, cell with vacuum) to 6.0 min (108 atoms, 60 k-points, cell with vacuum) on 16 vCPUs, summing to 17 min.", "r²SCAN single point, 6 runs: from 10 s (18 atoms, 60 k-points) to 39 s (72 atoms, 4 k-points, cell with vacuum) on 4 vCPUs (AMD EPYC), summing to 2.0 min.", "r²SCAN single point with band energies, 3 runs (cell with vacuum): from 84 s (108 atoms, 9 k-points, bands at 14 k-points) to 3.2 min (108 atoms, 10 k-points, bands at 22 k-points) on 16 vCPUs (AMD EPYC), summing to 6.2 min.", "r²SCAN single point with band energies, 2 runs (18 atoms, bands at 1 k-point): 7 s (32 k-points) and 10 s (75 k-points) on 4 vCPUs (AMD EPYC).", "HSE06 single point (18 atoms, 32 k-points): 19 s on 16 vCPUs (AMD EPYC).", "HSE06 single point, 3 runs (cell with vacuum): from 70 s (72 atoms, 4 k-points) to 2.9 min (54 atoms, 6 k-points) on 16 vCPUs, summing to 5.5 min.", "Together these used 13 vCPU-hours.", "These runs were for 4 cuts of its faces together."]}}